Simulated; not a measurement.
{"formula": "Co2P3O10", "space_group": "P-1", "property": "orbital make-up of the electronic states", "method": {"name": "r²SCAN+U (U = 2.3 eV on Co), with Löwdin's projections of the states", "program": "our DFT code", "known_error": "In our tests on eleven compounds of Cr to Ni, VASP's U, which acts on other orbitals than our DFT code's, gave the d states 1 to 9 points more of the valence edge, in one made the lowest empty state another band's, and moved the d states' centre up by up to 0.4 eV and the anion's p down by up to 0.6 in the five where those were compared, while another choice of orbitals often changes a share by 10 to 60% of itself."}, "notes": ["Our DFT code projects the states on free atoms' orbitals, made orthogonal by Löwdin's method, and our own script averages over energy, so counts and shares are approximate.", "A shell's centre is the mean energy of the middle 80% of its filled states, over all its element's atoms, and its marks are the means around their 10% and 90% points. Its count includes its share of the bonds, so a formally empty shell has one too.", "Energies are from the valence-band top, and states are counted down to −12 eV. A shell may have gaps between its marks, so its centre is a mean and needn't be a level. Weight in a distant band can pull a mark far out, and the centre too.", "The U lowers the filled states of the shell that it acts on and raises the empty ones, so these figures depend on its size.", "The shares of the highest filled and the lowest empty state are means over any states that are degenerate with them. Those within 0.3 eV can differ, since a flatter band nearby can outweigh that state.", "The rest of the states lies in shells that aren't named, such as most elements' outer s, or in no orbital, as between the atoms. Most metals' empty p shells aren't projected on, so their neighbours' counts and shares take in part of that weight.", "The remaining notes are on the crystal's structure and ground state.", "In our tests on oxides, the gap in r²SCAN with a U missed measured ones by 0.5 eV on average, and was about as often too wide as too narrow.", "r²SCAN+U can choose the wrong magnetic order, or give one to a crystal that really has none."], "caution": "Some of these results are doubtful; see the notes after them.", "structure": {"cell": {"a": 7.734, "b": 7.763, "c": 9.861, "alpha": 88.29, "beta": 116.52, "gamma": 118.84}, "sites": [["Co", "2i", 0.2905, 0.284, 0.494], ["Co", "2i", 0.2945, 0.8152, 0.012], ["P", "2i", 0.1693, 0.5459, 0.2444], ["P", "2i", 0.1846, 0.9308, 0.2569], ["P", "2i", 0.2029, 0.0832, 0.7508], ["O", "2i", 0.0664, 0.1141, 0.8246], ["O", "2i", 0.0734, 0.6386, 0.8225], ["O", "2i", 0.0451, 0.8905, 0.627], ["O", "2i", 0.1621, 0.7286, 0.3086], ["O", "2i", 0.333, 0.5145, 0.3848], ["O", "2i", 0.2377, 0.5996, 0.1214], ["O", "2i", 0.2474, 0.9583, 0.1295], ["O", "2i", 0.3137, 0.2719, 0.7015], ["O", "2i", 0.3401, 0.1004, 0.3977], ["O", "2i", 0.3813, 0.0604, 0.898]], "relaxed_in": "r²SCAN+U (U = 2.3 eV on Co)", "starting_structure": "a calculated one from the Materials Project"}, "values": {"filled_shells": {"Co 3d": {"electrons_per_atom": 7.0, "centre_eV": -3.91, "lower_mark_eV": -7.8, "upper_mark_eV": -0.5}, "P 3p": {"electrons_per_atom": 1.1, "centre_eV": -6.52, "lower_mark_eV": -10.5, "upper_mark_eV": -2.9}, "O 2p": {"electrons_per_atom": 5.0, "centre_eV": -4.07, "lower_mark_eV": -8.1, "upper_mark_eV": -1.5}}, "shares_within_0.3_eV_of_the_valence_band_top_percent": {"Co 3d": 72, "O 2p": 26, "P 3p": 1, "the rest": 1}, "shares_within_0.3_eV_of_the_conduction_band_bottom_percent": {"Co 3d": 71, "O 2p": 27, "P 3p": 1, "the rest": 2}, "shares_of_the_highest_filled_state_percent": {"Co 3d": 65, "O 2p": 33, "P 3p": 1, "the rest": 1}, "shares_of_the_lowest_empty_state_percent": {"Co 3d": 71, "O 2p": 27, "P 3p": 1, "the rest": 2}}, "ground_state": {"method": "r²SCAN+U", "program": "our DFT code", "energy_above_hull_meV_per_atom": 52, "magnetic_order": "antiferromagnetic", "kind_of_order_is_decided_in_this_method": false}, "notes_on_the_results": {"notes": ["What a shell has below the lowest energy that is counted, as in the 2s bands of N, O and F, is left out, so its count can be short. That limit may run through a band here, so the marks and centres of P 3p may depend on it.", "The remaining notes are on the crystal's structure and ground state.", "The crystal's relaxation moved far from the starting structure.", "Another structure of this formula, one from the Materials Project in space group P2_1/m, lies 26 meV per atom below the crystal.", "The electrons with a U may settle in several states, and this is the lowest that a search found in this cell."]}, "run_times": {"this_property": ["Our DFT code, r²SCAN+U single point with density of states (30 atoms, 100 k-points, 567-point k-mesh for the density of states, spin-polarised): 9.8 min on 16 vCPUs (AMD EPYC)."]}}